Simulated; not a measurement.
{"formula": "V2CrNi", "space_group": "P4/mmm", "property": "Bader charges", "method": {"name": "r²SCAN, with Bader's analysis of the density", "program": "our DFT code", "known_error": "In our tests on over 100 crystals, our DFT code's and VASP's mean charges of an element differed by 0.01 e in the median, and by about 0.3 e at most, in perchlorates, where our DFT code's match a calculation with all the electrons."}, "notes": ["A Bader charge is not an oxidation state: in a salt it's usually smaller, and in an alloy it also counts how the atoms share the space.", "Our own script averages the atoms' charges, and gives any maximum of the density on a bond between two like atoms of a non-metal or metalloid to those atoms.", "Electrons between the atoms, as in an electride, count as an atom's unless the density has a maximum there.", "The remaining notes are on the crystal's structure and ground state.", "r²SCAN puts the magnetic metals Cr, Fe and Co too low in energy beside many of their compounds, so one that has been made can seem unstable, most of all where that element is among its competing phases.", "r²SCAN can give a metal moments that are too large, or that the real one lacks, and can choose the wrong order."], "structure": {"cell": {"a": 2.95, "c": 5.684}, "sites": [["V", "2g", 0, 0, 0.2464], ["Cr", "1c", 0.5, 0.5, 0], ["Ni", "1d", 0.5, 0.5, 0.5]], "relaxed_in": "r²SCAN", "starting_structure": "a calculated one from the Alexandria database"}, "values": {"mean_charges_e": {"V": 0.71, "Cr": -0.4, "Ni": -1.03}, "mean_basin_volumes_Å3": {"V": 10.8, "Cr": 13.3, "Ni": 14.6}}, "ground_state": {"method": "r²SCAN", "program": "our DFT code", "energy_above_hull_meV_per_atom": 81, "magnetic_order": "ferrimagnetic"}, "run_times": {"this_property": ["Our DFT code, r²SCAN single point with Bader charges (4 atoms, 4,096 k-points, spin-polarised): 2.4 min on 4 vCPUs (Intel Xeon)."]}}